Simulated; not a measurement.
{"formula": "La2RhPtP2", "space_group": "P-6m2", "property": "electric field gradients and quadrupole couplings", "method": {"name": "r²SCAN", "program": "dft", "known_error": "In our tests on 74 crystals, 83 quadrupole couplings of various elements lay typically 10% from the measured ones, and within 25% four times in five, though small ones can be far off."}, "notes": ["The gradients are for atoms at rest. Vzz is the tensor's principal value of largest size. A coupling is the size of eQVzz/h, for the isotope's tabulated quadrupole moment Q (Stone, IAEA, INDC(NDS)-0833, 2021). A site's number counts its element's sites in the structure's order.", "Spin–orbit coupling is left out, which can move the gradients at and beside Pt. In our tests it moved some heavy elements' by next to nothing, and Bi's in Bi₂Se₃ by over half."], "caution": "Some of these results are doubtful; see the notes after them.", "values": {"sites": {"La": {"Vzz_1e21_V_per_m2": -5.29, "asymmetry": 0.0, "Vzz_axis": "along c", "isotope": "139La", "quadrupole_coupling_size_MHz": 26.3, "highest_NQR_line_MHz": 5.64}, "Rh": {"Vzz_1e21_V_per_m2": 13.0, "asymmetry": 0.0}, "Pt": {"Vzz_1e21_V_per_m2": null}, "P1": {"Vzz_1e21_V_per_m2": -5.4, "asymmetry": 0.0}, "P2": {"Vzz_1e21_V_per_m2": -2.69, "asymmetry": 0.0}}}, "structure": {"cell": {"a": 4.172, "c": 8.328}, "sites": [["La", "2g", 0, 0, 0.2435], ["Rh", "1c", "1/3", "2/3", 0], ["Pt", "1f", "2/3", "1/3", 0.5], ["P", "1d", "1/3", "2/3", 0.5], ["P", "1e", "2/3", "1/3", 0]], "relaxed_in": "r²SCAN", "starting_structure": "a calculated one from the Open Quantum Materials Database"}, "ground_state": {"method": "r²SCAN", "program": "dft", "energy_above_hull_meV_per_atom": 2, "magnetic_order": "none"}, "notes_on_the_results": {"notes": ["In 10²¹ V/m², Vzz comes out as +40.2 (asymmetry 0.00) at Pt. That isn't given as a value, since it's what is left of large parts that cancel, on which our codes have disagreed.", "At Rh, P1 and P2, a coarser mesh of k-points may change the gradient by up to a quarter, or by 0.04 × 10²¹ V/m² where it is small."]}, "run_times": {"this_property": ["r²SCAN single point with electric field gradients (6 atoms, 4,000 k-points): 17 s on 16 vCPUs (AMD EPYC).", "r²SCAN single point with electric field gradients (6 atoms, 1,800 k-points): 28 s on 4 vCPUs (AMD EPYC).", "Together these used 6.4 vCPU-minutes."]}}